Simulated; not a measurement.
{"material": "amorphous SiO₂/largely crystalline HfO₂ with an oxide layer of 75% Mo and 25% Pb", "family": "dipole layers between amorphous silica and largely crystalline hafnia", "design": {"dopant": "Mo", "codopant": "Pb", "share": 25}, "added_cations_1e14_per_cm2": {"Mo": 5.44, "Pb": 1.81}, "method": "Learned potentials made this structure. NEP89 quenched the two films, and PET-MAD relaxed them, and then, with every mass set to 25 u, melted the middle of the stack at 5000 K, held it at 3200 K for 4.5 ps, cooled it to 1400 K in 9 ps and then to 100 K, and relaxed it. r²SCAN at 500 eV (PAW, Γ point, dipole correction) then relaxed it for up to 12 steps, towards 0.12 eV/Å. Atoms tagged 0 stayed where the potentials put them, and those tagged 2 moved as one body. The undoped stacks' and crystalline oxides' values were calculated beforehand in the DFT code, with the same PAW files. A threshold shift is the vacuum step of a blank, which is the same stack with a layer of HfO₂, less this stack's.", "check_against_measurements": "This method missed its check: for six elements, differences between mean shifts were 0.32 V off, where 0.25 was allowed and predicting no change gives 0.44. That supports a large change's direction, and not its size. The other quantities are unchecked. No measured shift was compared for Mo. No measured shift was compared for Pb.", "limits": "There is no silicon channel, gate metal or fixed charge, and the layer was put at the interface by hand. The potentials have no explicit long-range electrostatics. PET-MAD's energies favour large dipoles more than r²SCAN's do, so it probably exaggerates differences between layers. The slab's free faces can set its gap. The melt's height is fixed by an assumed volume for each oxide, which the added thickness mostly repeats.", "note": "This is one small glass. Its step scatters from glass to glass by 0.6 to 1.2 V, depending on the layer, so only the mean of many is a prediction. A state's shares are as the DFT code divides it among the atoms, and another division would give other shares.", "zero_of_the_shifts": "The blank only adds HfO₂ to HfO₂, which should shift nothing, yet its vacuum step lies 0.26 ± 0.05 V from that of the stack with no layer, for an unknown cause. So the zero of these shifts is unsure by about that much, and those from the blank were mostly more negative than the measured ones.", "threshold_shift_of_all_cells_V": {"mean": -0.467, "standard_error": 0.072, "cells": 124, "mean_from_the_stack_with_no_layer": -0.209}, "r2SCAN": {"vacuum_step_hafnia_less_silica_eV": -1.731, "slab_gap_eV": 2.254, "highest_filled_state_shares": {"O": 0.92, "Si": 0.0, "Hf": 0.07, "Pb": 0.0, "Mo": 0.0}, "lowest_empty_state_shares": {"O": 0.37, "Si": 0.0, "Hf": 0.06, "Pb": 0.0, "Mo": 0.56}, "threshold_shift_V": 0.056, "largest_force_left_eV_per_angstrom": 0.095, "dopants": {"Mo": {"effective_coordination_number": 4.29, "oxygen_bond_angstrom": 1.813, "share_of_its_oxygens_on_Si": 0.03, "share_of_its_oxygens_on_Hf": 0.83}, "Pb": {"effective_coordination_number": 2.91, "oxygen_bond_angstrom": 2.307, "share_of_its_oxygens_on_Si": 0.29, "share_of_its_oxygens_on_Hf": 0.43}}, "Si_O_Si_bridges": 46, "oxygens_on_one_Si": 4, "O_O_bonds": 0}, "structure_from_the_learned_potentials": {"cell_angstrom": [10.5, 10.5, 31.0], "elements": "O O O Si O O O Si Si Si O O O O Si O O O O O O O O O O Si Si O O O Si Si O Si O O Si O O O Si Si Si O Si O O Si O O O O O O O O Si O Si O O Si Si O Si O Si Si O Si O O O Hf O O Hf O O Hf O O O Hf O O Hf Hf Hf O O Hf Hf O O O Hf Hf O O O O O O O Hf O Hf Hf Hf O O O O O O O Hf O O Hf O O Hf O Hf O O O Hf Hf O Hf O O O O O O O O Hf Hf O O O O Pb O O O O O O O Mo Mo Mo Pb O Mo Mo O O O O O O Mo O O O", "tags": "1001110110101101100000101001101011100010000010100111001000101100001101112212211111121222211122112122221221111212122211112211211111112121122221211111111111111111111111111111", "positions_angstrom": [[8.526, 10.083, 12.091], [8.244, 7.063, 5.344], [1.873, 1.411, 7.163], [2.642, 4.706, 13.359], [1.803, 6.018, 12.846], [2.4, 6.494, 10.401], [1.326, 9.439, 7.432], [7.056, 6.264, 10.951], [9.675, 2.61, 9.774], [7.905, 9.722, 8.639], [4.451, 2.053, 13.539], [9.821, 8.393, 6.622], [7.958, 7.515, 11.414], [1.869, 3.345, 12.884], [4.308, 3.884, 6.552], [2.002, 1.016, 11.751], [5.247, 3.659, 10.558], [9.495, 9.501, 8.969], [7.973, 9.884, 5.429], [5.726, 4.216, 5.829], [7.394, 2.097, 5.696], [3.8, 10.243, 7.657], [6.814, 1.554, 12.438], [7.485, 3.846, 7.746], [7.466, 5.973, 9.431], [7.238, 3.66, 6.133], [0.405, 1.994, 6.912], [0.378, 2.684, 10.793], [6.966, 4.963, 11.998], [1.698, 5.361, 7.899], [4.607, 8.918, 12.804], [2.68, 9.256, 8.28], [2.721, 3.548, 10.455], [2.434, 10.023, 11.297], [8.574, 1.664, 10.482], [7.784, 0.582, 7.759], [1.443, 4.853, 6.369], [3.001, 4.612, 5.858], [4.154, 4.755, 12.736], [8.394, 4.509, 5.354], [8.338, 4.94, 8.603], [3.43, 1.327, 7.553], [1.965, 6.646, 8.838], [0.536, 7.417, 8.895], [7.44, 9.055, 11.502], [4.382, 4.26, 8.156], [9.227, 4.154, 9.664], [0.031, 8.687, 8.025], [7.431, 8.528, 7.601], [2.302, 9.845, 9.723], [3.975, 9.979, 11.76], [3.335, 7.346, 15.993], [0.649, 3.451, 6.276], [0.347, 5.81, 5.565], [7.047, 9.59, 9.999], [4.195, 2.248, 6.465], [9.213, 5.822, 5.88], [9.158, 5.789, 7.507], [5.335, 4.854, 11.657], [9.852, 1.128, 6.032], [3.845, 7.518, 12.556], [1.805, 2.618, 11.439], [8.248, 0.815, 6.205], [3.086, 7.684, 8.22], [8.273, 8.459, 6.186], [10.147, 2.132, 8.308], [2.397, 7.188, 11.892], [4.051, 3.397, 9.521], [3.798, 1.894, 9.025], [8.393, 1.22, 12.06], [1.677, 8.682, 11.901], [5.407, 6.328, 10.896], [9.247, 1.042, 23.38], [5.324, 9.879, 24.081], [3.463, 3.306, 17.615], [4.05, 2.736, 25.279], [5.523, 6.199, 23.768], [9.589, 7.924, 22.89], [1.461, 9.454, 21.816], [2.61, 4.117, 21.56], [7.188, 9.148, 22.863], [4.971, 1.058, 15.811], [1.474, 2.452, 22.053], [2.943, 7.762, 25.025], [5.266, 5.093, 15.32], [1.155, 4.412, 23.586], [5.417, 2.666, 23.738], [7.877, 0.999, 24.916], [0.486, 6.408, 23.568], [9.469, 10.104, 21.284], [9.746, 10.308, 18.526], [7.941, 8.451, 21.258], [2.703, 4.415, 24.888], [3.504, 9.717, 25.473], [9.025, 3.798, 23.141], [3.932, 7.779, 19.477], [0.085, 2.61, 23.845], [2.544, 0.742, 21.444], [6.122, 8.148, 24.57], [6.972, 5.987, 25.266], [3.909, 4.319, 23.243], [6.437, 4.385, 23.361], [6.507, 7.919, 19.848], [8.837, 9.52, 24.879], [1.249, 8.357, 24.115], [5.72, 9.6, 15.943], [7.847, 1.657, 19.082], [5.461, 6.158, 19.646], [7.793, 4.542, 21.674], [8.098, 7.621, 24.44], [8.936, 3.263, 20.525], [9.246, 2.669, 25.398], [4.79, 6.47, 21.573], [1.572, 2.745, 25.45], [1.673, 6.171, 25.329], [1.227, 0.753, 23.91], [6.63, 2.766, 21.598], [8.166, 3.656, 18.63], [6.994, 2.985, 14.835], [6.55, 7.721, 15.871], [10.334, 9.849, 23.317], [3.977, 7.789, 23.367], [1.728, 0.427, 19.739], [7.964, 1.37, 21.033], [6.261, 0.056, 25.656], [3.619, 5.15, 16.559], [4.745, 1.072, 18.968], [7.211, 5.193, 19.883], [7.404, 6.546, 22.574], [3.151, 7.744, 21.423], [0.462, 9.372, 19.901], [7.641, 5.068, 17.104], [8.009, 4.313, 24.764], [8.932, 2.503, 17.059], [6.54, 0.938, 23.352], [2.085, 6.225, 22.238], [4.358, 9.439, 14.322], [6.771, 2.752, 25.246], [9.402, 6.045, 24.776], [3.927, 0.94, 23.402], [4.128, 6.027, 25.287], [5.28, 9.582, 19.503], [2.802, 1.136, 25.049], [9.366, 0.192, 15.906], [2.364, 6.106, 17.929], [1.389, 4.801, 20.132], [7.892, 5.712, 14.501], [2.987, 0.955, 14.795], [3.642, 2.384, 20.797], [6.908, 10.243, 20.52], [5.036, 6.081, 17.705], [6.945, 0.104, 14.634], [9.811, 5.68, 21.566], [1.441, 7.5, 20.064], [4.136, 4.52, 20.019], [2.986, 7.802, 17.665], [8.659, 0.613, 17.384], [6.097, 1.649, 14.171], [9.32, 3.419, 14.685], [9.518, 7.752, 19.932], [4.471, 2.842, 19.029], [6.792, 5.924, 15.791], [1.606, 8.847, 17.8], [6.044, 3.388, 18.496], [9.739, 5.259, 18.7], [4.076, 9.728, 21.148], [9.354, 1.94, 13.098], [7.055, 10.2, 17.422], [0.081, 6.071, 20.003], [4.492, 9.183, 17.562], [6.173, 8.902, 12.488], [2.584, 4.616, 14.956]]}, "structure_after_r2SCAN": {"cell_angstrom": [10.5, 10.5, 31.0], "elements": "O O O Si O O O Si Si Si O O O O Si O O O O O O O O O O Si Si O O O Si Si O Si O O Si O O O Si Si Si O Si O O Si O O O O O O O O Si O Si O O Si Si O Si O Si Si O Si O O O Hf O O Hf O O Hf O O O Hf O O Hf Hf Hf O O Hf Hf O O O Hf Hf O O O O O O O Hf O Hf Hf Hf O O O O O O O Hf O O Hf O O Hf O Hf O O O Hf Hf O Hf O O O O O O O O Hf Hf O O O O Pb O O O O O O O Mo Mo Mo Pb O Mo Mo O O O O O O Mo O O O", "tags": "1001110110101101100000101001101011100010000010100111001000101100001101112212211111121222211122112122221221111212122211112211211111112121122221211111111111111111111111111111", "positions_angstrom": [[8.599, 10.084, 12.084], [8.244, 7.063, 5.344], [1.873, 1.411, 7.163], [2.772, 4.752, 13.402], [1.911, 6.05, 12.889], [2.412, 6.528, 10.414], [1.326, 9.439, 7.432], [7.095, 6.293, 10.94], [9.737, 2.646, 9.78], [7.905, 9.722, 8.639], [4.676, 2.163, 13.706], [9.821, 8.393, 6.622], [8.0, 7.539, 11.409], [1.979, 3.389, 12.933], [4.308, 3.884, 6.552], [1.983, 1.067, 11.705], [5.316, 3.664, 10.535], [9.495, 9.501, 8.969], [7.973, 9.884, 5.429], [5.726, 4.216, 5.829], [7.394, 2.097, 5.696], [3.8, 10.243, 7.657], [6.981, 1.634, 12.489], [7.485, 3.846, 7.746], [7.488, 6.001, 9.418], [7.238, 3.66, 6.133], [0.405, 1.994, 6.912], [0.446, 2.842, 10.785], [7.025, 4.995, 11.984], [1.698, 5.361, 7.899], [4.68, 8.98, 12.866], [2.68, 9.256, 8.28], [2.804, 3.584, 10.493], [2.46, 10.064, 11.334], [8.693, 1.656, 10.503], [7.784, 0.582, 7.759], [1.443, 4.853, 6.369], [3.001, 4.612, 5.858], [4.261, 4.78, 12.742], [8.394, 4.509, 5.354], [8.338, 4.94, 8.603], [3.43, 1.327, 7.553], [1.965, 6.646, 8.838], [0.536, 7.417, 8.895], [7.496, 9.081, 11.492], [4.382, 4.26, 8.156], [9.219, 4.163, 9.668], [0.031, 8.687, 8.025], [7.431, 8.528, 7.601], [2.394, 9.826, 9.757], [3.963, 10.093, 11.931], [3.718, 7.462, 16.052], [0.649, 3.451, 6.276], [0.347, 5.81, 5.565], [7.061, 9.613, 10.005], [4.195, 2.248, 6.465], [9.213, 5.822, 5.88], [9.158, 5.789, 7.507], [5.404, 4.868, 11.629], [9.852, 1.128, 6.032], [3.906, 7.592, 12.573], [1.854, 2.681, 11.468], [8.248, 0.815, 6.205], [3.086, 7.684, 8.22], [8.273, 8.459, 6.186], [10.147, 2.132, 8.308], [2.456, 7.226, 11.906], [4.095, 3.392, 9.524], [3.798, 1.894, 9.025], [8.532, 1.224, 12.077], [1.717, 8.71, 11.932], [5.444, 6.347, 10.88], [9.717, 1.211, 23.432], [5.794, 10.047, 24.132], [3.894, 3.453, 17.647], [4.52, 2.905, 25.33], [5.993, 6.368, 23.82], [10.052, 8.1, 22.942], [1.908, 9.634, 21.864], [3.088, 4.286, 21.606], [7.647, 9.328, 22.907], [5.298, 1.076, 15.881], [1.958, 2.624, 22.126], [3.413, 7.93, 25.076], [5.589, 5.181, 15.338], [1.625, 4.581, 23.637], [5.887, 2.835, 23.79], [8.347, 1.168, 24.968], [0.956, 6.577, 23.62], [9.918, 10.271, 21.322], [10.161, 10.396, 18.514], [8.383, 8.602, 21.309], [3.173, 4.584, 24.939], [3.974, 9.885, 25.525], [9.493, 3.968, 23.194], [4.385, 7.889, 19.523], [0.555, 2.779, 23.896], [2.992, 0.904, 21.488], [6.593, 8.316, 24.621], [7.442, 6.155, 25.317], [4.38, 4.488, 23.294], [6.908, 4.553, 23.413], [6.946, 8.055, 19.904], [9.307, 9.689, 24.93], [1.719, 8.526, 24.167], [6.105, 9.656, 15.961], [8.314, 1.785, 19.124], [5.898, 6.288, 19.658], [8.24, 4.681, 21.719], [8.568, 7.79, 24.491], [9.368, 3.395, 20.584], [9.716, 2.838, 25.449], [5.24, 6.612, 21.603], [2.042, 2.914, 25.502], [2.144, 6.339, 25.381], [1.697, 0.922, 23.961], [7.074, 2.911, 21.661], [8.619, 3.79, 18.668], [7.302, 3.013, 14.93], [6.946, 7.78, 15.88], [10.805, 10.018, 23.368], [4.447, 7.958, 23.418], [2.106, 0.648, 19.801], [8.412, 1.496, 21.09], [6.731, 0.225, 25.707], [3.955, 5.267, 16.566], [5.164, 1.204, 19.011], [7.654, 5.337, 19.933], [7.868, 6.715, 22.619], [3.619, 7.9, 21.47], [0.92, 9.543, 19.926], [8.026, 5.182, 17.146], [8.479, 4.481, 24.815], [9.34, 2.64, 17.093], [7.01, 1.106, 23.403], [2.562, 6.4, 22.326], [4.611, 9.466, 14.419], [7.241, 2.92, 25.298], [9.872, 6.214, 24.827], [4.397, 1.108, 23.454], [4.598, 6.196, 25.339], [5.73, 9.721, 19.534], [3.273, 1.304, 25.1], [9.717, 0.392, 15.898], [2.762, 6.23, 18.005], [1.853, 4.99, 20.22], [8.214, 5.732, 14.516], [3.267, 0.957, 14.941], [4.093, 2.529, 20.835], [7.349, 10.394, 20.544], [5.415, 6.184, 17.722], [7.228, 0.158, 14.611], [10.267, 5.831, 21.614], [1.897, 7.673, 20.131], [4.597, 4.651, 20.068], [3.405, 7.909, 17.734], [9.06, 0.751, 17.417], [6.341, 1.727, 14.242], [9.616, 3.417, 14.65], [9.969, 7.898, 19.977], [4.9, 2.975, 19.064], [7.14, 5.979, 15.82], [2.06, 9.006, 17.874], [6.493, 3.498, 18.581], [10.198, 5.387, 18.754], [4.515, 9.882, 21.172], [9.546, 1.909, 13.086], [7.454, 10.335, 17.422], [0.518, 6.236, 20.052], [4.915, 9.285, 17.618], [6.221, 8.957, 12.459], [2.829, 4.72, 15.009]]}, "run_times": ["melt and quench of 2 cells with the learned potential PET-MAD, 64 runs (172 atoms): 2,298 to 9,386 s each on 4 vCPUs (AMD EPYC, Intel Xeon).", "r²SCAN relaxation, 128 runs (172 atoms): 112 to 1,208 s each on 16 vCPUs (AMD EPYC, Intel Xeon).", "HSE06 single point, 4 runs (172 atoms): 526 to 946 s each on 16 vCPUs (AMD EPYC, Intel Xeon)."]}